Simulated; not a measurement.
{"material": "HfO2 with Ti on 6.25% of the cation sites, as a (001) film at 0% biaxial strain", "series": ["Fluorite oxides with 2 Ti on cation sites, in a cell of 32 formula units, as a (001) film at 0% strain: the host changes", "HfO2 with 2 X on cation sites, in a cell of 32 formula units, as a (001) film at 0% strain: the element X changes", "HfO2 with n Ti on cation sites, in a cell of 32 formula units, as a (001) film at 0% strain: the number n changes", "HfO2 with 2 Ti on cation sites, in a cell of 32 formula units, as a (001) film: the strain changes"], "method": "Plane-wave PAW DFT in our DFT code, with static nuclei, in a neutral periodic cell of 32 formula units, Hf30Ti2O64. Structures were searched with the learned potential PET-MAD, which also proposed the steps, and relaxed on r²SCAN+rVV10's forces at the k-point (¼, ¼, ¼). Values in r²SCAN, PBEsol and LDA are each relaxed again in that functional, on its own lattice, and HSE06's are single points on the r²SCAN+rVV10 structures. Energies, gaps and charges are taken on four k-points that include Γ, after a search for lower electronic states, which also tries spin in the main method, and in the others if the gap is narrow. A gap is between the last filled and the first empty level there, a defect's included. The smooth cutoff is centred at 570 eV, or 510 eV in HSE06. The film is a bulk cell with no surfaces, whose plane is held at this strain from the same composition's stress-free polar phase (positive is tensile). It can stretch and shear out of that plane. The polar phase's long axis is a, its polar and spacer layers alternate along b, and its polar axis is c. Space groups are those of the pure oxides. The starting state was tested for a plateau by relaxing its atoms further, towards 0.001 eV/Å, and then its cell if they moved, and any fall of over 0.5 meV per formula unit was kept. The reversed states and any minimum on a route weren't tested so. The cations are in one fixed quasi-random arrangement. Coordinations are Hoppe's effective ones, with their weighted bond lengths. The dopants' and vacancies' sites aren't searched again in the reversed state, so it can differ in energy. Uniform reversal is a climbing elastic band on which the rows of anions along c are held in step, as is the ions' net shift along a and b. The atoms are otherwise free. A barrier is its top over the starting state. That top wasn't tested for a second unstable direction, so a lower way may lie beside it. The polarisation is half the charge that a reversal moves along c, by Berry phases. Those phases, and the images' and the reversed state's energies, are at (¼, ¼, ¼). The steepest slope is the field along c at which the band's own path would run downhill throughout. Nothing is relaxed in a field, so it only estimates the intrinsic coercive field. Real films switch by nuclei and moving walls, at lower fields. The free path holds no atoms, and its barrier depends on the cell's size. It was searched with PET-MAD, on which its way between the saddles rests. The other methods have only the saddle that is highest in the main one.", "known_errors": ["The checks against measurements give mean differences, for r²SCAN+rVV10 unless another method is named. Our marks were set beforehand. A value's is in brackets, and changes between compositions or stresses have to be within 50% of their size, with 80% going the right way.", "The polarisation by the tetragonal route, against spontaneous ones inferred from Y-doped HfO2 films: 12% off on 3 values (mark 20%). This met our marks.", "That polarisation, against √3 times the remanent one of (111) HfO2 films with Ce, Y or Zr: 2.1 times as large on 5 values (mark 20%); the changes are 46% off; 2 of 2 go the right way. This missed our marks. A remanent value counts only the part of a film that is polar and switches.", "The steepest slope of a uniform reversal's energy against its polarisation, on the route where it's least, against the coercive fields along c of (111) HfO2 films with Ce, Y or Zr: 7.7 times as large on 5 values (mark 50%). This missed our marks. Films switch by nuclei and moving walls.", "Barriers have no measured values. Other dopants weren't checked, nor the effects of vacancies or strain.", "VASP's r²SCAN+rVV10 differs by 4% on 22 barriers (of 74 meV per formula unit on average).", "In undoped crystals, on 24 barriers (of 106 meV per formula unit on average), the differences from the RPA are 5% for r²SCAN+rVV10, 7% for r²SCAN, 5% for PBEsol, 9% for LDA and 12% for HSE06.", "The free path is searched twice, the second time harder, and the lower sound one is kept. ", "Our DFT code warns that the Berry phases' mesh is coarse, but 2×2×4 k-points changed 15 polarisations by 0.3% at most.", "Another quasi-random arrangement of the dopants changed 48 uniform barriers by 11% on average, and 37 meV per formula unit at most."], "starting_state": {"r²SCAN+rVV10": {"a_b_c_A": [5.222, 4.999, 5.03], "angles_deg": [90.2, 90.0, 90.0], "volume_per_cation_site_A3": 32.82, "by_element": {"Ti": {"coordination": 6.0, "bond_A": 2.021, "bader_charge_e": 2.36}, "Hf": {"coordination": 6.8, "bond_A": 2.129, "bader_charge_e": 2.73}, "O": {"coordination": 3.4, "bond_A": 2.12, "bader_charge_e": -1.35}}, "mean_anion_shifts_from_fluorite_A": {"tetragonal_along_a": 0.356, "polar_along_c": 0.283, "antipolar_along_c": 0.284}, "mean_stress_in_the_plane_GPa": 0.0}, "gap_eV": {"r²SCAN+rVV10": 3.38, "HSE06": 4.67}}, "uniform_reversal": {"by the tetragonal structure": {"motion": "The threefold oxygens go back through their fluorite sites, and the same layers end polar.", "barrier_meV_per_formula_unit": {"r²SCAN+rVV10": 75.1, "LDA": 74.2, "HSE06": 65.3}, "polarisation_uC_per_cm2": {"r²SCAN+rVV10": 54.0, "r²SCAN": 51.4, "PBEsol": 54.6, "LDA": 57.6}, "reversed_state's_energy_meV_per_formula_unit": {"r²SCAN+rVV10": 2.0, "r²SCAN": 2.1, "PBEsol": 1.9, "LDA": 1.9}, "no_field": "In r²SCAN+rVV10, r²SCAN, PBEsol and LDA the band takes another way, or is too irregular for one.", "r²SCAN+rVV10": {"band": "It began as a straight one by the undistorted tetragonal structure, since a band by way of the relaxed tetragonal minimum was higher.", "anions'_mean_travel_against_the_cations_A": 0.567, "effective_charge_of_an_anion_over_that_travel_e": -1.95, "images": {"charge_switched_uC_per_cm2": [0.0, 5.5, 11.8, 28.9, 45.5, 54.5, 54.2, 54.1, 54.1, 53.9, 53.9, 53.7, 53.1, 53.5, 53.7, 53.8, 54.3, 56.0, 62.2, 71.4, 78.7, 85.2, 88.9, 93.3, 98.8, 103.7, 108.1], "energy_meV_per_formula_unit": [0.0, 11.8, 31.6, 54.4, 40.8, 3.1, 69.1, 72.4, 74.4, 75.3, 75.1, 69.8, 45.9, 25.4, 12.7, 6.7, 5.1, 14.3, 41.6, 53.9, 43.7, 24.3, 29.2, 37.9, 30.8, 13.0, 2.0], "largest_force_left_eV_per_A": 0.08}}, "top": {"r²SCAN+rVV10": {"a_b_c_A": [5.222, 4.999, 5.06], "angles_deg": [89.7, 86.0, 90.0], "volume_per_cation_site_A3": 32.94, "by_element": {"Ti": {"coordination": 4.3, "bond_A": 1.9, "bader_charge_e": 2.34}, "Hf": {"bond_A": 2.114, "bader_charge_e": 2.73}, "O": {"coordination": 3.1, "bond_A": 2.103, "bader_charge_e": -1.35}}, "mean_anion_shifts_from_fluorite_A": {"tetragonal_along_a": 0.313, "polar_along_c": 0.0, "antipolar_along_c": -0.046}, "mean_stress_in_the_plane_GPa": -3.3}, "gap_eV": {"r²SCAN+rVV10": 3.68, "HSE06": 4.99}}}, "with the layers changing roles": {"motion": "The spacer layers turn polar as the polar ones turn into spacers. Halfway is the Pbcn structure, or the tetragonal one where the antipolar shift vanishes.", "barrier_meV_per_formula_unit": {"r²SCAN+rVV10": 51.8, "PBEsol": 40.3, "LDA": 55.4, "HSE06": 32.5}, "HSE06_along_the_band": {"about": "The r²SCAN+rVV10 top is image 9, where the start is 0. HSE06 was run on each inner image whose r²SCAN+rVV10 energy over the start is positive and exceeds 80% of HSE06's at that top, and its highest counts as its top. Its own path wasn't relaxed.", "energy_by_image_meV_per_formula_unit": {"3": 23.7, "4": 25.6, "5": 19.7, "7": 18.2, "8": 28.2, "9": 32.5, "10": 23.7, "11": 3.7, "15": 15.5, "16": 32.5, "17": 31.5, "18": 22.7, "20": 18.4, "21": 25.3, "22": 23.8}}, "polarisation_uC_per_cm2": {"r²SCAN+rVV10": 53.9, "r²SCAN": 51.2, "PBEsol": 54.4, "LDA": 57.5}, "steepest_slope_as_a_field_there_and_back_MV_per_cm": {"r²SCAN+rVV10": [23.3, 21.6], "r²SCAN": [25.0, 22.5], "PBEsol": [25.3, 22.6], "LDA": [25.9, 23.7]}, "reversed_state's_energy_meV_per_formula_unit": {"r²SCAN+rVV10": 0.0, "r²SCAN": 0.0, "PBEsol": 0.0, "LDA": 0.0}, "antipolar_shift_near_halfway_A": {"r²SCAN+rVV10": 0.25, "r²SCAN": 0.26, "PBEsol": 0.25, "LDA": 0.25}, "r²SCAN+rVV10": {"anions'_mean_travel_against_the_cations_A": 0.566, "effective_charge_of_an_anion_over_that_travel_e": -1.95, "images": {"charge_switched_uC_per_cm2": [0.0, 3.8, 7.8, 12.1, 16.6, 20.0, 22.8, 27.4, 32.2, 38.0, 43.5, 48.5, 52.1, 55.0, 57.2, 62.0, 70.0, 73.5, 78.7, 83.1, 87.5, 91.4, 95.8, 100.2, 104.1, 107.8], "energy_meV_per_formula_unit": [0.0, 8.0, 21.9, 32.2, 35.5, 29.7, 22.6, 30.9, 44.5, 52.0, 45.0, 26.4, 10.3, 6.0, 17.3, 37.5, 52.0, 49.3, 37.3, 25.1, 28.4, 35.5, 32.5, 22.0, 8.0, 0.0], "largest_force_left_eV_per_A": 0.07}}, "top": {"r²SCAN+rVV10": {"a_b_c_A": [5.222, 4.999, 5.129], "angles_deg": [90.3, 83.6, 90.0], "volume_per_cation_site_A3": 33.26, "by_element": {"Ti": {"coordination": 5.6, "bond_A": 1.976, "bader_charge_e": 2.36}, "Hf": {"coordination": 6.5, "bond_A": 2.103, "bader_charge_e": 2.73}, "O": {"coordination": 3.3, "bond_A": 2.097, "bader_charge_e": -1.35}}, "mean_anion_shifts_from_fluorite_A": {"tetragonal_along_a": 0.386, "polar_along_c": 0.084, "antipolar_along_c": 0.246}, "mean_stress_in_the_plane_GPa": -6.9}, "gap_eV": {"r²SCAN+rVV10": 3.49, "HSE06": 4.79}}}, "across the cation planes": {"motion": "The threefold oxygens go on through a plane of cations, by the Pbcm structure. That moves charge the opposite way to the other two routes.", "barrier_meV_per_formula_unit": {"r²SCAN+rVV10": 155.2, "r²SCAN": 169.5, "PBEsol": 156.3, "LDA": 151.7, "HSE06": 183.6}, "polarisation_uC_per_cm2": {"r²SCAN+rVV10": 68.8, "r²SCAN": 70.8, "LDA": 67.5}, "steepest_slope_as_a_field_there_and_back_MV_per_cm": {"r²SCAN+rVV10": [16.8, 16.8], "r²SCAN": [17.6, 17.7], "PBEsol": [17.4, 17.4], "LDA": [18.3, 18.3]}, "reversed_state's_energy_meV_per_formula_unit": {"r²SCAN+rVV10": 0.1, "r²SCAN": 0.1, "PBEsol": 0.1, "LDA": 0.1}, "r²SCAN+rVV10": {"anions'_mean_travel_against_the_cations_A": 0.692, "effective_charge_of_an_anion_over_that_travel_e": -2.04, "images": {"charge_switched_uC_per_cm2": [0.0, 8.5, 19.9, 34.5, 51.1, 68.7, 86.5, 103.1, 117.8, 129.2, 137.7], "energy_meV_per_formula_unit": [0.0, 10.6, 44.7, 94.2, 137.7, 155.2, 137.5, 93.8, 44.2, 10.4, 0.1], "largest_force_left_eV_per_A": 0.03}}, "top": {"r²SCAN+rVV10": {"a_b_c_A": [5.222, 4.999, 4.918], "volume_per_cation_site_A3": 32.09, "by_element": {"Ti": {"coordination": 5.5, "bond_A": 1.98, "bader_charge_e": 2.34}, "Hf": {"coordination": 6.3, "bond_A": 2.118, "bader_charge_e": 2.72}, "O": {"coordination": 3.1, "bond_A": 2.094, "bader_charge_e": -1.35}}, "mean_anion_shifts_from_fluorite_A": {"tetragonal_along_a": 0.366, "polar_along_c": 0.614, "antipolar_along_c": 0.614}, "mean_stress_in_the_plane_GPa": 1.0}, "gap_eV": {"r²SCAN+rVV10": 3.52, "HSE06": 4.72}}}}, "easiest_uniform_route": {"r²SCAN+rVV10": "with the layers changing roles", "PBEsol": "with the layers changing roles", "LDA": "with the layers changing roles", "HSE06": "with the layers changing roles"}, "lowest_free_path_found": {"search": "PET-MAD relaxed 14 paths, towards 3 reversed states. The one that was kept, by its r²SCAN+rVV10 top, began as the route across the cation planes, taken by single rows of oxygen. It has 8 high summits in PET-MAD, of which r²SCAN+rVV10 refined 1.", "barrier_meV_per_formula_unit": {"r²SCAN+rVV10": 36.0, "r²SCAN": 36.8, "PBEsol": 32.4, "LDA": 34.4}, "PET-MAD": {"deepest_well_on_the_way_under_both_polar_states_meV_per_formula_unit": 12}, "r²SCAN+rVV10": {"barrier_eV_per_cell": 1.15, "barrier_over_the_lowest_uniform_one": 0.69, "rows_of_oxygen_at_the_top": {"under a fifth of the way": 0, "on their way": 4, "over four fifths of the way": 4}}, "top": {"r²SCAN+rVV10": {"a_b_c_A": [5.222, 4.999, 5.046], "angles_deg": [87.2, 89.9, 90.0], "volume_per_cation_site_A3": 32.89, "by_element": {"Ti": {"coordination": 6.0, "bond_A": 2.026, "bader_charge_e": 2.35}, "Hf": {"coordination": 6.7, "bond_A": 2.127, "bader_charge_e": 2.73}, "O": {"coordination": 3.4, "bond_A": 2.117, "bader_charge_e": -1.35}}, "mean_anion_shifts_from_fluorite_A": {"tetragonal_along_a": 0.294, "polar_along_c": 0.849, "antipolar_along_c": 0.847}, "mean_stress_in_the_plane_GPa": 0.8}, "gap_eV": {"r²SCAN+rVV10": 3.4, "HSE06": 4.68}}}, "changes": {"from": "HfO2 with Ti on 6.25% of the cation sites, stress-free", "the barrier to uniform reversal by the tetragonal structure, in meV per formula unit": {"r²SCAN+rVV10": -2.5, "r²SCAN": -5.0, "LDA": -2.3, "HSE06": -2.7, "methods_agree_on_the_sign": "yes"}, "the barrier to uniform reversal with the layers changing roles, in meV per formula unit": {"r²SCAN+rVV10": -18.5, "PBEsol": -29.2, "HSE06": 3.4, "methods_agree_on_the_sign": "no"}, "the barrier to uniform reversal across the cation planes, in meV per formula unit": {"r²SCAN+rVV10": 2.7, "r²SCAN": 3.5, "PBEsol": 3.0, "LDA": 2.5, "HSE06": 2.2, "methods_agree_on_the_sign": "yes"}, "the barrier on the lowest free path found, in meV per formula unit": {"r²SCAN+rVV10": -22.1, "PBEsol": -24.1, "LDA": -21.1, "methods_agree_on_the_sign": "yes"}, "the polarisation that reverses by the tetragonal structure, in μC/cm²": {"r²SCAN+rVV10": -0.2, "r²SCAN": -0.1, "PBEsol": 0.0, "LDA": 0.0, "methods_agree_on_the_sign": "too close to tell"}, "the polarisation that reverses across the cation planes, in μC/cm²": {"r²SCAN+rVV10": 0.1, "r²SCAN": 0.2, "PBEsol": 0.1, "LDA": 0.0, "methods_agree_on_the_sign": "too close to tell"}}, "r²SCAN+rVV10_structure_at_the_top_with_the_layers_changing_roles": {"cell_A": [[10.444, 0.0, 0.0], [0.0, 9.997, 0.0], [1.15, -0.058, 10.193]], "fractional_positions": {"Ti": "0.0196 0.9784 0.0222; 0.2254 0.5196 0.2683", "Hf": "0.0222 0.9988 0.5128; 0.9875 0.2311 0.2462; 0.9778 0.2327 0.7618; 0.0259 0.4977 0.0169; 0.0140 0.4786 0.5264; 0.9798 0.7339 0.2592; 0.9861 0.7366 0.7519; 0.2343 0.0159 0.2475; 0.2275 0.0183 0.7646; 0.2643 0.2771 0.0346; 0.2694 0.2514 0.5118; 0.2352 0.5153 0.7491; 0.2701 0.7490 0.0128; 0.2623 0.7712 0.5289; 0.5126 0.9798 0.0294; 0.5204 0.9998 0.5107; 0.4861 0.2374 0.2512; 0.4762 0.2340 0.7618; 0.5229 0.5012 0.0134; 0.5145 0.4783 0.5297; 0.4774 0.7312 0.2591; 0.4851 0.7356 0.7491; 0.7377 0.0134 0.2479; 0.7260 0.0177 0.7607; 0.7647 0.2706 0.0280; 0.7729 0.2495 0.5115; 0.7293 0.5158 0.2619; 0.7365 0.5165 0.7502; 0.7714 0.7544 0.0171; 0.7645 0.7716 0.5287", "O": "0.1381 0.1325 0.1197; 0.1000 0.1340 0.3753; 0.1363 0.1359 0.6308; 0.0560 0.0956 0.8742; 0.1032 0.3848 0.1599; 0.1891 0.4031 0.4216; 0.0965 0.3854 0.6760; 0.1873 0.4042 0.9151; 0.1419 0.6343 0.1340; 0.0636 0.5965 0.3659; 0.1349 0.6315 0.6221; 0.0991 0.6362 0.8773; 0.0884 0.8926 0.1727; 0.1838 0.8993 0.4116; 0.1019 0.8846 0.6572; 0.1843 0.9035 0.9319; 0.3865 0.1246 0.1214; 0.3483 0.1161 0.3734; 0.3855 0.1143 0.6279; 0.3077 0.1555 0.8704; 0.3417 0.3741 0.1878; 0.4366 0.3438 0.4190; 0.3514 0.3672 0.6573; 0.4364 0.3528 0.9294; 0.3890 0.6186 0.1237; 0.3061 0.6437 0.3642; 0.3851 0.6203 0.6185; 0.3479 0.6186 0.8709; 0.3499 0.8683 0.1570; 0.4331 0.8485 0.4268; 0.3424 0.8633 0.6804; 0.4339 0.8489 0.9147; 0.6379 0.1305 0.1208; 0.5988 0.1324 0.3723; 0.6358 0.1373 0.6269; 0.5586 0.0998 0.8694; 0.6022 0.3841 0.1570; 0.6861 0.3978 0.4268; 0.5942 0.3886 0.6821; 0.6893 0.4061 0.9166; 0.6391 0.6364 0.1284; 0.5598 0.5983 0.3685; 0.6366 0.6313 0.6201; 0.5970 0.6332 0.8723; 0.5925 0.8867 0.1803; 0.6853 0.9033 0.4164; 0.6002 0.8853 0.6578; 0.6861 0.9004 0.9281; 0.8923 0.1103 0.1147; 0.8499 0.1163 0.3708; 0.8866 0.1138 0.6267; 0.8085 0.1547 0.8659; 0.8456 0.3588 0.1809; 0.9373 0.3450 0.4146; 0.8522 0.3663 0.6573; 0.9373 0.3537 0.9266; 0.8888 0.6115 0.1279; 0.8134 0.6480 0.3711; 0.8876 0.6203 0.6217; 0.8472 0.6262 0.8727; 0.8464 0.8589 0.1646; 0.9355 0.8519 0.4257; 0.8458 0.8644 0.6808; 0.9405 0.8562 0.9228"}}, "run_times": ["tighter r²SCAN+rVV10 relaxations of the phases in our DFT code, 7 runs (96 atoms): 64 to 339 s each on 8 vCPUs (AMD EPYC, Intel Xeon).", "one route's r²SCAN+rVV10 relaxations and elastic bands in our DFT code, with starts and steps from PET-MAD, 4 runs (96 atoms): 1,683 to 3,886 s each on 8 vCPUs (AMD EPYC, Intel Xeon).", "a search for paths with PET-MAD, and its r²SCAN+rVV10 saddles in our DFT code, 2 runs (96 atoms): 2,104 to 2,256 s each on 16 vCPUs (AMD EPYC, Intel Xeon).", "r²SCAN+rVV10 single points in our DFT code, with a search for lower electronic states and Bader charges (96 atoms): 3,322 s on 8 vCPUs (Intel Xeon).", "the phases, bands and saddle relaxed again in r²SCAN, in our DFT code, with steps from PET-MAD (96 atoms): 4,625 s on 8 vCPUs (Intel Xeon).", "tighter r²SCAN relaxations of the phases in our DFT code (96 atoms): 621 s on 8 vCPUs (Intel Xeon).", "r²SCAN single points in our DFT code, with a search for lower electronic states (96 atoms): 1,190 s on 8 vCPUs (AMD EPYC 9755).", "the phases, bands and saddle relaxed again in PBEsol, in our DFT code, with steps from PET-MAD (96 atoms): 3,160 s on 8 vCPUs (AMD EPYC).", "tighter PBEsol relaxations of the phases in our DFT code (96 atoms): 590 s on 8 vCPUs (Intel Xeon).", "PBEsol single points in our DFT code, with a search for lower electronic states (96 atoms): 262 s on 8 vCPUs (AMD EPYC 9755).", "the phases, bands and saddle relaxed again in LDA, in our DFT code, with steps from PET-MAD (96 atoms): 5,711 s on 8 vCPUs (Intel Xeon).", "tighter LDA relaxations of the phases in our DFT code (96 atoms): 329 s on 8 vCPUs (Intel Xeon).", "LDA single points in our DFT code, with a search for lower electronic states (96 atoms): 304 s on 8 vCPUs (Intel Xeon).", "HSE06 single points in our DFT code, with a search for lower electronic states, 2 runs (96 atoms): 85 to 167 s each on one H100.", "r²SCAN+rVV10 single points in our DFT code, with a search for lower electronic states and Berry phases (96 atoms): 12,155 s on 8 vCPUs (Intel Xeon).", "r²SCAN single points in our DFT code, with a search for lower electronic states and Berry phases (96 atoms): 5,291 s on 8 vCPUs (Intel Xeon).", "PBEsol single points in our DFT code, with a search for lower electronic states and Berry phases (96 atoms): 1,282 s on 8 vCPUs (Intel Xeon).", "LDA single points in our DFT code, with a search for lower electronic states and Berry phases (96 atoms): 1,558 s on 8 vCPUs (Intel Xeon)."]}